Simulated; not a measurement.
{"fragment": "Rh(PF3)4", "formula": "RhP4F12", "face": "MnP-type RhSi(011)", "about": "Part of a network of reactions for the thermal atomic layer deposition of RhSi on itself. The slab was cut from the crystal at rev-vdW-DF2's lattice (a = 5.570, b = 3.107, c = 6.393 Å), and is 7.0 Å thick, with its lowest 50% of atoms held and Si outermost. In rev-vdW-DF2 it had the lowest surface energy of 38 endings of 9 low-index faces that aren't polar, each in its smallest cell, at chemical potentials midway between those of the film's equilibria with its two neighbouring solids. In rev-vdW-DF2's tests of this slab with Cl, CO and an adatom, a finer k-mesh than the energies' moved an energy of adsorption by up to 0.02 eV (1.2%), and more held layers by 0.05 eV (3.8%), where the percentages are of those energies' mean size. The film is taken to be this form of the crystal, though it may grow in another, or be amorphous.", "method": "Plane-wave PAW DFT. rev-vdW-DF2 made the structures and vibrations, from starts that learned potentials proposed, and r²SCAN+rVV10, optB88-vdW and RPBE are single points on those structures. optB88-vdW is close kin to rev-vdW-DF2, so their agreement shows little, and RPBE has no dispersion, so it binds large fragments too weakly. A star marks what is adsorbed. Each fragment is alone in its cell on a clean face, where a film that grows is crowded and rough. Energies are electronic, with no zero-point energy unless they say so. The slab is Rh48Si48, with its lowest 48 atoms held, in a cell of 1.58 nm² by 25 Å, with a dipole correction. Its k-mesh is 2×2 shifted for structures and 2×2 shifted for energies, which are extrapolated from a Gaussian smearing of 0.2 eV. Each energy had a search for lower electronic states. rev-vdW-DF2's also tested for a magnet, and the other methods have spin only where it found one. Free molecules and solids were relaxed in rev-vdW-DF2 too, in cells and meshes of their own, and each method has one cutoff for them and the slab. Atoms count as bonded within 1.22 times the sum of their covalent radii plus 0.1 Å, and hollows of different stacking aren't told apart. Wavenumbers are with the slab held still, so by the reduced mass the stretch of a bond to one of its atoms is too low, by up to about half where that atom is much the lighter.", "search": "The learned potential PET-MAD relaxed 112 starts, which were made by docking it at random sites. It then tried 96 changes to the lowest. Another learned potential relaxed 144 more starts. DFT relaxed 4 of the proposed structures.", "known_errors": ["Against 9 binding energies of H, O and small molecules on Ru, Rh and Ir, derived from measurements, the mean absolute error was 0.33 eV (29% of the mean size) in rev-vdW-DF2, 0.49 (43%) in r²SCAN+rVV10, 0.33 (29%) in optB88-vdW and 0.29 (25%) in RPBE. In rev-vdW-DF2, all of them were too strong. RPBE's error is mostly that of NH₃ and two alkanes, which it binds too weakly or not at all. In rev-vdW-DF2, 7 differences between them of over 0.2 eV (0.61 on average) were 25% off, and 100% had the right sign. So rev-vdW-DF2 missed our pass mark (0.2 eV and 25%, with differences under 50% off and 85% right in sign). Trends between faces are barely tested. No measured case had a halogen, a precursor or a large ligand, or was on Mo or a compound.", "In all 26 whole reactions that were checked against tabulated enthalpies (of metal halides, carbonyls and RuO₄), all four methods put the way from the gaseous precursor to the film too far uphill, by a mean 1.6 to 1.9 eV a molecule (47% to 57% of the mean size). Their spread doesn't show this error, and how it's shared among the steps is unknown.", "A random 75 early fragments were searched again, about three times as hard and from another seed. In rev-vdW-DF2 that found a state over 0.1 eV lower (3% of a mean formation energy) in 6 of them, by at most 0.8 eV. The larger ones among them had had about 50 to 65 starts on PET-MAD, where later ones have 112."], "first_starts_that_became_something_else_on_PET-MAD": {"Rh(PF2)(PF3)3* + F*": 25, "Rh(PF2)2(PF3)2* + 2 F*": 19, "Rh(PF3)3* + PF3*": 9, "Rh(PF2)(PF3)2* + PF3* + F*": 6, "others": 28}, "formation_energy_eV": {"reaction": "Rh(solid) + 12 HF(g) + 4 PH3(g) → Rh(PF3)4* + 12 H2(g)", "rev-vdW-DF2": -8.76, "r²SCAN+rVV10": -9.94, "optB88-vdW": -9.43, "RPBE": -4.67, "range": "5.27 eV, 64% of their mean size (1.18 eV without RPBE)", "signs": "agree"}, "in_rev-vdW-DF2": {"bonded": "Rh to 2 Rh and 2 Si; P to 2 Rh", "bonds_to_the_slab_Å": {"Rh1–Si(s)": [2.58, 2.73], "Rh1–Rh(s)": [2.97, 3.05], "P3–Rh(s)": [2.38, 2.66]}, "own_bonds_Å": {"Rh1–P3": 2.53, "F2–P3": 1.74, "P3–F4": 1.74, "P3–F5": 1.61, "Rh1–P7": 2.29, "F6–P7": 1.58, "P7–F8": 1.57, "P7–F9": 1.57, "Rh1–P11": 2.32, "F10–P11": 1.58, "P11–F12": 1.58, "P11–F13": 1.58, "Rh1–P15": 2.28, "F14–P15": 1.58, "P15–F16": 1.56, "P15–F17": 1.57}, "bader_charge_e": -0.53, "bader_charges_e": {"Rh1": -0.18, "F2": -0.79, "P3": 1.81, "F4": -0.8, "F5": -0.78, "F6": -0.79, "P7": 2.46, "F8": -0.8, "F9": -0.78, "F10": -0.78, "P11": 2.4, "F12": -0.81, "F13": -0.81, "F14": -0.79, "P15": 2.48, "F16": -0.78, "F17": -0.8}, "work_function_eV": {"clean": 4.84, "with_it": 5.1}, "d_band_centre_of_the_bonded_atoms_when_clean_eV": -2.06, "largest_move_of_a_slab_atom_Å": 0.15, "wavenumbers_cm-1": "29 33 39 44 48 59 64 67 77 94 106 113 126 134 143 154 159 166 174 179 183 188 199 212 225 247 254 306 343 345 350 355 366 382 403 425 466 467 475 492 527 741 785 795 807 825 837 838 851 853 877", "structure_Å": "Rh1 0.00 0.00 2.02; F2 -3.01 -0.05 1.76; P3 -2.06 1.38 1.52; F4 -1.12 2.84 1.64; F5 -2.77 1.91 2.87; F6 1.92 1.37 4.32; P7 0.72 1.71 3.36; F8 1.25 3.11 2.87; F9 -0.30 2.21 4.44; F10 2.05 -1.37 4.06; P11 1.87 -1.29 2.49; F12 3.35 -0.85 2.19; F13 1.95 -2.85 2.25; F14 -0.53 -2.11 4.44; P15 -1.33 -1.22 3.41; F16 -2.22 -0.45 4.44; F17 -2.34 -2.33 2.97; Rh(s) -0.74 0.85 -0.73; Rh(s) 1.27 -1.10 -0.52; Si(s) 1.51 1.22 0.09; Si(s) -0.99 -1.45 0.12; Rh(s) -3.34 1.86 -0.44"}, "doubts": ["Some of these results are doubtful; see the notes after them."], "notes_on_the_results": {"doubts": ["In DFT 2 of its 4 starts didn't stay whole, and the lowest of those became Rh(PF3)3* + PF2* + F*, so this minimum may be a high and short-lived one, whose energy is no guide to how strongly the face binds it."]}, "run_times": ["a search for a fragment's poses with the learned potential PET-MAD (113 atoms): 911 s on 16 vCPUs (AMD EPYC).", "relaxations with a learned potential, and not DFT (113 atoms): 40 s on one shared H100.", "rev-vdW-DF2 relaxation of a slab, 5 runs (96 to 113 atoms): 34 to 616 s each on 16 vCPUs (AMD EPYC, Intel Xeon).", "rev-vdW-DF2 single point on a slab, with a search for lower electronic states, 3 runs (96 to 113 atoms): 30 to 246 s each on 16 vCPUs (AMD EPYC).", "r²SCAN+rVV10 single point on a slab, with a search for lower electronic states, 2 runs (96 to 113 atoms): 138 to 261 s each on 16 vCPUs (AMD EPYC).", "optB88-vdW single point on a slab, with a search for lower electronic states, 2 runs (96 to 113 atoms): 26 to 58 s each on 16 vCPUs (AMD EPYC).", "RPBE single point on a slab, with a search for lower electronic states, 2 runs (96 to 113 atoms): 19 to 30 s each on 16 vCPUs (AMD EPYC).", "rev-vdW-DF2 force constants of an adsorbate by finite differences in the DFT code, 3 runs (113 atoms): 547 to 1,363 s each on 16 vCPUs (AMD EPYC)."]}